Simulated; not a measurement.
{"formula": "Na5NpO6", "space_group": "C2/m", "property": "electric field gradients and quadrupole couplings", "method": {"name": "r²SCAN", "program": "dft", "known_error": "In our tests on 74 crystals, 83 quadrupole couplings of various elements lay typically 10% from the measured ones, and within 25% four times in five, though small ones can be far off."}, "notes": ["The gradients are for atoms at rest. Vzz is the tensor's principal value of largest size. A coupling is the size of eQVzz/h, for the isotope's tabulated quadrupole moment Q (Stone, IAEA, INDC(NDS)-0833, 2021). A site's number counts its element's sites in the structure's order. The gradients are calculated with harder PAW data than usual, which can change the gradients at elements other than Np by about a tenth.", "Spin–orbit coupling is left out, which can move the gradients at and beside Np. In our tests it moved some heavy elements' by next to nothing, and Bi's in Bi₂Se₃ by over half.", "The remaining notes are on the crystal's structure and ground state.", "Where empty 5f levels set the gap, that in r²SCAN can be far narrower than a hybrid functional's, and we haven't tested it against measurement.", "With spin–orbit coupling a gap in r²SCAN is usually too narrow, so it needn't be nearer the real one than the gap without."], "structure": {"cell": {"a": 5.783, "b": 9.939, "c": 5.712, "beta": 110.32}, "sites": [["Na", "2a", 0, 0, 0], ["Na", "4g", 0, 0.3238, 0], ["Na", "4h", 0, 0.1667, 0.5], ["Np", "2d", 0, 0.5, 0.5], ["O", "4i", 0.2887, 0, 0.712], ["O", "8j", 0.2187, 0.3552, 0.7238]], "relaxed_in": "r²SCAN", "starting_structure": "a measured one from the Crystallography Open Database"}, "values": {"sites": {"Na1": {"Vzz_1e21_V_per_m2": 2.08, "asymmetry": 0.71, "isotope": "23Na", "quadrupole_coupling_size_MHz": 5.23, "highest_NQR_line_MHz": 2.83}, "Na2": {"Vzz_1e21_V_per_m2": -0.96, "asymmetry": 0.3, "isotope": "23Na", "quadrupole_coupling_size_MHz": 2.42, "highest_NQR_line_MHz": 1.23}, "Na3": {"Vzz_1e21_V_per_m2": 0.76, "asymmetry": 0.17, "isotope": "23Na", "quadrupole_coupling_size_MHz": 1.9, "highest_NQR_line_MHz": 0.954}, "Np": {"Vzz_1e21_V_per_m2": 13.1, "asymmetry": 0.53, "Vzz_axis": "towards a neighbouring O"}, "O1": {"Vzz_1e21_V_per_m2": 3.55, "asymmetry": 0.18, "isotope": "17O", "quadrupole_coupling_size_MHz": 2.2, "highest_NQR_line_MHz": 0.655}, "O2": {"Vzz_1e21_V_per_m2": 3.38, "asymmetry": 0.13, "isotope": "17O", "quadrupole_coupling_size_MHz": 2.1, "highest_NQR_line_MHz": 0.626}}}, "ground_state": {"method": "r²SCAN", "program": "dft", "energy_above_hull_meV_per_atom": 0, "magnetic_order": "none"}, "run_times": {"this_property": ["r²SCAN single point with electric field gradients (12 atoms, 294 k-points, 800 eV cutoff): 55 s on 4 vCPUs (AMD EPYC)."]}}